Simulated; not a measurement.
{"formula": "Sr2Pb2YCu3O8", "space_group": "Pmna", "property": "magnetic ordering temperature, exchange couplings and magnons", "method": {"name": "r²SCAN linear response, with a classical Monte Carlo", "program": "The DFT code and UppASD 6.0.2"}, "notes": ["The spins are turned slightly, with all the electrons free to relax, and the energy is mapped on E = −Σ J e·e over pairs of unit vectors, so a positive J favours parallel spins.", "The magnons are from linear spin-wave theory without anisotropy.", "The response leaves out the U with which the crystal was relaxed.", "The Curie–Weiss temperature is much rougher than an ordering temperature, and can have the wrong sign where couplings compete.", "A coupling's neighbours are the number of such pairs that an atom of its first site has, on average.", "With the same couplings, quantum spins S would have mean-field and Curie–Weiss temperatures (S + 1)/S times as large as these classical ones.", "An element's sites are numbered as they come in the structure.", "The values leave out spin–orbit coupling.", "The remaining notes are on the crystal's structure and ground state.", "In our tests on ten oxides and oxychlorides of divalent Cu, the gap in r²SCAN with a U missed measured ones by 0.4 eV on average, and was from 1.0 too narrow to 0.4 too wide.", "r²SCAN+U can choose the wrong magnetic order, or give one to a crystal that really has none.", "Where Cu is beyond divalent, the gap and the moments can be false: r²SCAN with a U gave both to LaCuO₃, whose films are paramagnetic metals (Wang et al., arXiv:2504.07369, 2025)."], "caution": "Some of these results are doubtful; see the notes after them.", "structure": {"cell": {"a": 5.365, "b": 15.778, "c": 5.439}, "sites": [["Sr", "4h", 0, 0.2194, 0.0003], ["Pb", "4h", 0, 0.3867, 0.4903], ["Y", "2a", 0, 0, 0], ["Cu", "2d", 0, 0.5, 0], ["Cu", "4h", 0, 0.105, 0.5004], ["O", "4g", 0.25, 0.0925, 0.25], ["O", "4g", 0.25, 0.9092, 0.25], ["O", "4h", 0, 0.2502, 0.5087], ["O", "4h", 0, 0.3836, 0.067]], "relaxed_in": "r²SCAN+U (U = 3 eV on Cu)", "starting_structure": "a calculated one from the Materials Project"}, "values": {"neel_temperature_K": 239, "mean_field_temperature_K": 407, "curie_weiss_temperature_K": -341, "model_keeps_the_order": true, "magnon_bandwidth_meV": 438, "fastest_magnon_speed_km_per_s": 140, "slowest_magnon_speed_km_per_s": 4.1, "mean_spins_with_what_they_induce_μB": {"Cu2": 0.65}, "chief_couplings": [{"pair": "Cu2–Cu2", "distance_Å": 3.31, "neighbours": 1, "spins": "opposed", "J_meV": -2.7}, {"pair": "Cu2–Cu2", "distance_Å": 3.82, "neighbours": 4, "spins": "opposed", "J_meV": -20.7}, {"pair": "Cu2–Cu2", "distance_Å": 5.06, "neighbours": 4, "spins": "parallel", "J_meV": 0.6}, {"pair": "Cu2–Cu2", "distance_Å": 5.36, "neighbours": 2, "spins": "parallel", "J_meV": 4.8}, {"pair": "Cu2–Cu2", "distance_Å": 5.44, "neighbours": 2, "spins": "parallel", "J_meV": 5.8}, {"pair": "Cu2–Cu2", "distance_Å": 7.64, "neighbours": 4, "spins": "parallel", "J_meV": -4.4}, {"pair": "Cu2–Cu2", "distance_Å": 10.88, "neighbours": 2, "spins": "parallel", "J_meV": 1.5}]}, "ground_state": {"method": "r²SCAN+U", "program": "dft", "energy_above_hull_meV_per_atom": 8, "magnetic_order": "antiferromagnetic"}, "notes_on_the_results": {"notes": ["In this calculation it is an insulator.", "All of one atom's couplings add up to: Cu2 +105 meV. In such a sum each counts as positive where it favours this order. The model fades them out between 7 and 14 Å, and each sum is of the faded ones, though the chief couplings are given whole. In the model, parallel spins lie 97 meV per spin above this order, with the structure held.", "In the model this order is stable against every small turn, so no spiral, canting or other order lies lower.", "In one direction its order has next to no stiffness, since its layers or chains are hardly coupled or since couplings cancel, and a lone layer or chain of such spins never quite orders. So the Monte Carlo's figure is only an estimate: the temperature at which the order spreads across the finite sample that was simulated, or across one of its layers. Whether and where the real crystal orders would depend on its anisotropy and on quantum fluctuations, which are left out.", "The response is on a k-mesh of 72 points, with a smearing of 0.05 eV.", "On Cu, r²SCAN's magnons are probably too high, as Sr₂CuO₂Cl₂'s are by nearly half."]}, "run_times": {"this_property": ["r²SCAN single point (32 atoms, 32 k-points, spin-polarised, light settings): 42 s on 16 vCPUs (AMD EPYC).", "r²SCAN single point with exchange couplings (32 atoms, 72 k-points, spin-polarised): 3.8 min on 16 vCPUs (Intel Xeon).", "UppASD, classical Heisenberg Monte Carlo temperature scan with the model's ground state and spin waves (4 spins and 180 couplings per cell, supercells of some thousands of spins): 7.3 min on 2 vCPUs (AMD EPYC).", "Together these used 86 vCPU-minutes."]}}